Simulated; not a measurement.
{"reaction": "[ZnMe(NEt2)]2 → 2 ZnMe(NEt2)", "what": "Splitting the dimer of (diethylamido)(methyl)zinc, in the gas", "ligands": {"Me": "methyl", "NEt2": "diethylamido"}, "about": "Each species is calculated as one uncharged molecule in vacuum, in its lowest form found, whatever its form in a real solid, liquid or vapour. Molecules are chosen to fill series, and some have never been made.", "series": ["Splitting the dimer of Zn(NEt2)Z, in the gas", "Splitting the dimer of ZnMeZ, in the gas"], "method": {"program": "The DFT code, in Gaussian basis sets, with all electrons and scalar relativity (X2C).", "structures": "Shapes, conformers and spins were searched with the learned potential OrbMol-v2. The lowest few of each spin were then relaxed in PBE0-D3(BJ), which also gave the harmonic vibrations. That used x2c-TZVPPall on C and H, and the energies' basis on other atoms.", "energies": "Single points on those structures, each with a search for lower electronic states, in x2c-TZVPPall (quadruple zeta from K on) with added diffuse functions, and with no counterpoise correction. Open shells are unrestricted, and so is a singlet where that lowers it. Each species has the spin that is lowest in ωB97M-V, which is the main method. ωB97M(2) is a double hybrid.", "CCSD(T)": "On restricted Hartree–Fock orbitals, in x2c-TZVPPall, plus MP2's change on going to x2c-QZVPPall with added diffuse functions. Hf to Hg instead have cc-pwCVTZ-PP and cc-pwCVQZ-PP, with core potentials. The valence is correlated, with any shells just under it, and the rest is frozen. It isn't extrapolated to a complete basis.", "thermal_terms": "An ideal gas at 1 bar, of rigid rotors with PBE0-D3(BJ)'s unscaled harmonic vibrations. The entropy of modes under about 100 cm⁻¹ is damped by Grimme's formula. Only one conformer counts, so entropies and free energies of floppy molecules are rough. All the methods share these terms, and the spin–orbit shift.", "charges_and_bond_orders": "Intrinsic charges and spin populations come from the DFT code's own form of intrinsic atomic orbitals, and bond orders are Wiberg–Mayer indices in similar orbitals.", "spin_orbit_coupling": "Only degenerate radicals' first-order lowering is counted, from their PBE0 orbitals, or for a free atom from the DFT code's built-in PBE atom."}, "check_against_measurements": "This reaction counts as unchecked, as the check had too few cases like it. On 20 measured enthalpies of splitting dimers (halides of Li, Na, K, Al, Ga, In, Sn and Fe, and Al2Me6), ωB97M-V is off by a mean of 5 kJ/mol (3.1%), and passes the marks that were set beforehand.", "check_of_the_search": "Of 139 random reactions that were searched again, with 2.5 times the effort and other random starts, 0 of 263 species and 2 of 32 saddles came out over 4 kJ/mol lower. The largest fall in a barrier was 41 kJ/mol (13%). The reaction enthalpies moved by a mean of 0.1 kJ/mol (0.04%). That leaves out 1 whose repeat hadn't ended.", "products_less_reactants": {"enthalpy_at_298_K_kJ_per_mol": {"ωB97M-V": 117.9, "PBE0-D3(BJ)": 114.1, "r²SCAN-D4": 110.2, "ωB97M(2)": 121.8, "CCSD(T)": 142.2}, "agreement": "The 5 values agree on its sign. They span 32 kJ/mol, or 27% of ωB97M-V's.", "its_parts_kJ_per_mol": {"ωB97M-V electronic energy": 124.2, "spin–orbit shift": 0.0, "PBE0-D3(BJ) zero-point energy": -6.1, "heating to 298 K": -0.2}, "PBE0-D3(BJ)_entropy_at_298_K_J_per_mol_K": 192, "ωB97M-V_Gibbs_energy_at_1_bar_kJ_per_mol": {"298 K": 61, "500 K": 20, "700 K": -20}, "D3(BJ)_dispersion's_part_of_PBE0's_value_kJ_per_mol": 40.5}, "ceilings_on_the_rate": {"method": "A rough ceiling, as no path was searched: the equilibrium constant, times the rate at which the two products would rejoin if every collision of hard spheres 5 Å across did so, and at most kT/h. A barrier to rejoining, a change of spin or the need to line up makes the real rate lower, perhaps by powers of ten. It's the forward rate alone, in the high-pressure limit, so a small molecule at a reactor's pressure can be far slower, and a surface far faster. The rates aren't checked against measurements, and an error of 10 kJ/mol changes one 8-fold at 300 °C. The methods share their entropies, whose error can be tenfold too, and isn't in the spread.", "200 °C": {"log10_of_the_rate_per_s": {"ωB97M-V": 6.5, "PBE0-D3(BJ)": 7.0, "r²SCAN-D4": 7.4, "ωB97M(2)": 6.1, "CCSD(T)": 3.9}, "spread_across_methods_in_powers_of_ten": 3.5, "in_ωB97M-V": {"set_by": "the products' parting", "ΔH_kJ_per_mol": 115, "log10_of_the_prefactor_of_exp(−ΔH/RT)_per_s": 19.2}}, "300 °C": {"log10_of_the_rate_per_s": {"ωB97M-V": 8.8, "PBE0-D3(BJ)": 9.2, "r²SCAN-D4": 9.5, "ωB97M(2)": 8.5, "CCSD(T)": 6.6}, "spread_across_methods_in_powers_of_ten": 2.9, "in_ωB97M-V": {"set_by": "the products' parting", "ΔH_kJ_per_mol": 113, "log10_of_the_prefactor_of_exp(−ΔH/RT)_per_s": 19.1}}, "400 °C": {"log10_of_the_rate_per_s": {"ωB97M-V": 10.4, "PBE0-D3(BJ)": 10.7, "r²SCAN-D4": 11.0, "ωB97M(2)": 10.1, "CCSD(T)": 8.5}, "spread_across_methods_in_powers_of_ten": 2.5, "in_ωB97M-V": {"set_by": "the products' parting", "ΔH_kJ_per_mol": 112, "log10_of_the_prefactor_of_exp(−ΔH/RT)_per_s": 19.1}}}, "species": [{"species": "[ZnMe(NEt2)]2", "name": "(diethylamido)(methyl)zinc dimer", "formula": "C10H26N2Zn2", "spin": "singlet", "starts_relaxed": {"by the learned potential": 84, "by DFT, until clearly higher": 2}, "in_PBE0-D3(BJ)": {"bonds_to_the_centre": [{"ligand": "Me", "count": 2, "distances_Å": {"Zn–C": 1.95}, "bond_order": 0.59, "relaxed_force_constant_N_per_m": 210, "ligand's_intrinsic_charge_e": -0.59}, {"ligand": "NEt2", "count": 2, "binds": "bridging", "distances_Å": {"Zn–N": [2.04, 2.044]}, "sum_of_those_bonds'_orders": 0.49, "ligand's_intrinsic_charge_e": -0.69}], "angles_degrees": {"C–Zn–N": [134, 135], "N–Zn–N": [91]}, "distance_between_the_centres_Å": 2.854, "bond_order_between_the_centres": 0.0, "centre's_charge_e": {"intrinsic": 1.28, "Bader": 0.98}, "dipole_moment_D": 0.39, "highest_filled_level_eV": -5.96, "orbital_gap_eV": 5.65, "zero_point_energy_kJ_per_mol": 915.7, "entropy_at_298_K_J_per_mol_K": 659, "strongest_harmonic_infrared_bands_[cm⁻¹,km/mol]": [[1168, 102], [2967, 213], [2984, 134], [3110, 129], [3125, 135]], "atoms_Å": "Zn 0.000 0.000 0.000; C -1.616 0.548 -0.945; H -2.108 -0.292 -1.441; H -1.389 1.299 -1.706; H -2.336 0.997 -0.256; C -0.016 1.073 3.107; C 0.934 1.816 2.196; N 1.414 0.993 1.092; C 2.280 1.789 0.220; C 3.671 2.061 0.773; H -0.365 1.721 3.912; H 0.468 0.209 3.571; H -0.897 0.720 2.564; H 0.426 2.707 1.795; H 1.772 2.190 2.799; H 2.390 1.277 -0.740; H 1.787 2.745 -0.006; H 3.636 2.601 1.720; H 4.252 2.662 0.070; H 4.213 1.127 0.946; Zn 2.196 -0.812 1.631; C 3.528 -1.425 2.918; H 3.761 -0.654 3.655; H 3.195 -2.316 3.454; H 4.461 -1.685 2.409; C 2.546 -1.324 -1.564; C 1.663 -2.325 -0.854; N 0.971 -1.772 0.303; C 0.144 -2.825 0.878; C -0.636 -2.375 2.093; H 3.065 -1.795 -2.400; H 1.962 -0.492 -1.971; H 3.309 -0.911 -0.897; H 2.276 -3.185 -0.544; H 0.930 -2.724 -1.572; H 0.774 -3.684 1.155; H -0.560 -3.201 0.120; H -1.316 -1.554 1.851; H -1.241 -3.193 2.486; H 0.028 -2.044 2.896"}}, {"species": "ZnMe(NEt2)", "name": "(diethylamido)(methyl)zinc", "formula": "C5H13NZn", "spin": "singlet", "starts_relaxed": {"by the learned potential": 32, "by DFT, until clearly higher": 1}, "in_PBE0-D3(BJ)": {"bonds_to_the_centre": [{"ligand": "Me", "count": 1, "distances_Å": {"Zn–C": 1.912}, "bond_order": 0.63, "relaxed_force_constant_N_per_m": 241, "ligand's_intrinsic_charge_e": -0.54}, {"ligand": "NEt2", "count": 1, "distances_Å": {"Zn–N": 1.816}, "bond_order": 0.47, "relaxed_force_constant_N_per_m": 328, "ligand's_intrinsic_charge_e": -0.7}], "angles_degrees": {"C–Zn–N": [180]}, "centre's_charge_e": {"intrinsic": 1.25, "Bader": 0.92}, "dipole_moment_D": 0.09, "highest_filled_level_eV": -5.55, "orbital_gap_eV": 5.29, "zero_point_energy_kJ_per_mol": 454.8, "entropy_at_298_K_J_per_mol_K": 425, "strongest_harmonic_infrared_bands_[cm⁻¹,km/mol]": [[1229, 88], [1247, 87], [2941, 359], [3090, 58], [3124, 78]], "atoms_Å": "Zn 0.000 0.000 0.000; C -0.263 1.592 1.025; H -1.239 2.033 0.807; H -0.226 1.378 2.095; H 0.501 2.339 0.803; C -1.342 -0.618 -2.616; C -0.423 -1.756 -2.224; N 0.243 -1.512 -0.976; C 1.121 -2.576 -0.578; C 1.807 -2.292 0.741; H -0.783 0.316 -2.728; H -2.120 -0.467 -1.862; H -1.839 -0.819 -3.566; H 0.313 -1.915 -3.031; H -1.011 -2.688 -2.173; H 1.890 -2.753 -1.350; H 0.565 -3.526 -0.494; H 1.074 -2.164 1.543; H 2.413 -1.382 0.679; H 2.471 -3.109 1.028"}}], "notes_on_the_results": {"remarks": ["The dimer is bridged by 2 NEt2."]}, "run_times": ["search over shapes, conformers and spins, with the learned potential OrbMol-v2, 2 runs (20 to 40 atoms): 109 to 1,016 s each on 4 vCPUs (AMD EPYC).", "PBE0-D3(BJ) relaxations and vibrations, in the DFT code (40 atoms): 1,010 s on 16 vCPUs (AMD EPYC).", "single points in four functionals, with PBE0's charges and bond orders, in the DFT code (40 atoms): 448 s on 16 vCPUs (AMD EPYC).", "PBE0-D3(BJ) relaxations and vibrations, in the DFT code (20 atoms): 169 s on 8 vCPUs (AMD EPYC).", "single points in four functionals, with PBE0's charges and bond orders, in the DFT code (20 atoms): 104 s on 8 vCPUs (AMD EPYC).", "CCSD(T) in a triple-zeta basis, and MP2 in a quadruple-zeta one, in the DFT code (40 atoms): 192 s on one H200.", "CCSD(T) in a triple-zeta basis, and MP2 in a quadruple-zeta one, in the DFT code (20 atoms): 449 s on 16 vCPUs (AMD EPYC)."]}